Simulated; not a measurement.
{"formula": "CuAlBr4", "space_group": "P-42c", "property": "point defect", "of": {"defect": "interstitial H"}, "method": {"name": "HSE06 supercell at one k-point, with the atoms held where r²SCAN+rVV10 left them after a search in PBEsol, and corrected for its size", "program": "VASP 6.6.1, with our DFT code for the band gap and the permittivities, and pydefect 0.10.1 for the correction", "known_error": "Hydrogen's levels were 0.09 eV from measured ones on average in eight semiconductors, though in wide gaps it came out deep where a shallow state is also seen."}, "notes": ["Charges from +1 to −1 were calculated, in a supercell of 48 atoms whose images lie 11.2 Å apart. There, at one mean-value k-point, away from Γ, VASP relaxed eleven defect structures with PBEsol, and then, with r²SCAN+rVV10, the best at each charge that the defect held. A relaxation stops, often at its first step in the second functional, once it is predicted to gain under 4 meV more in the first or 8 meV in the second, and that gain is counted. One that runs out of steps may have up to 50 meV left. The size correction (after Kumagai and Oba) uses a static permittivity of 4.6 to 5.6 by axis.", "Only its likeliest places were calculated, so a lower one may have been missed. Only the nearest neighbours are listed, so longer bonds may be left out.", "The remaining notes are on the crystal's structure and ground state.", "r²SCAN+rVV10 puts Cu's and Ag's filled d levels too high, so such a compound's gap is typically 1 to 2 eV too narrow, and can close."], "caution": "Some of these results are doubtful; see the notes after them.", "structure": {"cell": {"a": 5.617, "c": 10.573}, "sites": [["Cu", "2e", 0, 0, 0], ["Al", "2b", 0.5, 0, 0.25], ["Br", "8n", 0.2479, 0.265, 0.6267]], "relaxed_in": "r²SCAN+rVV10", "starting_structure": "a measured one from the Crystallography Open Database"}, "values": {"host_band_gap_eV": 3.99, "stable_charges": [1, 0, -1], "transition_levels": [{"charges": "+1/0", "above_valence_band_eV": 1.36, "below_conduction_band_eV": 2.62}, {"charges": "0/-1", "above_valence_band_eV": 1.76, "below_conduction_band_eV": 2.23}]}, "ground_state": {"method": "r²SCAN+rVV10", "program": "our DFT code", "energy_above_hull_meV_per_atom": 0, "magnetic_order": "none"}, "notes_on_the_results": {"notes": ["VASP then ran HSE06 on three of the defect's structures and on the perfect cell, with the atoms held. Those are the states that were stable in r²SCAN or might become so, and the hybrid hasn't tested any other charge. The valence-band top is the perfect cell's highest level, moved by r²SCAN's step from its k-point to the true top, and the gap of 4.0 eV is HSE06's by our DFT code.", "As the Fermi level rises through the gap, the defect's charge goes from +1 to 0, then −1. (+1/0) lies 1.36 eV above the valence-band top and 2.62 eV below the conduction-band bottom. (0/−1) lies 1.76 eV above the valence-band top and 2.23 eV below the conduction-band bottom.", "Counting from the valence-band top, the study from r²SCAN+rVV10's energies, in the same gap, has (+1/0) at 1.04 eV; (0/−1) at 1.89 eV.", "At a charge of +1, it has 2 Br at 1.68 to 1.75 Å. At a charge of 0, with one unpaired electron and 54% of the atoms' spin on one Cu, it has 1 Cu at 1.57 Å and 1 Al at 1.82 Å. At a charge of −1, it has 1 Cu at 1.56 Å and 1 Al at 1.66 Å, and one Cu atom has moved 1.2 Å towards it.", "HSE06 often makes so wide a gap too narrow, by a few tenths of an eV or, in the widest, by over 2 eV, so levels may lie further from one edge or both than is given, and one just inside the true gap may be missed."]}, "run_times": {"this_property": ["Our DFT code, r²SCAN single point, 2 runs (12 atoms): 8 s (36 k-points) and 15 s (128 k-points) on 4 vCPUs (AMD EPYC).", "Our DFT code, r²SCAN single point with band energies, 3 runs (12 atoms): from 6 s (36 k-points, bands at 6 k-points) to 17 s (36 k-points, bands at 43 k-points) on 4 vCPUs (AMD EPYC), summing to 37 s.", "Our DFT code, HSE06 single point with band energies (12 atoms, 32 k-points, bands at 1 k-point): 52 s on 16 vCPUs (AMD EPYC).", "Our DFT code, r²SCAN DFPT Γ-point phonons, permittivity and Born charges with their ground state (12 atoms, 75 k-points, further k-points of its own for the field's response): 38 s on 16 vCPUs (AMD EPYC).", "pydefect, finite-size charge corrections, 13 runs: 1 to 2 s each on 4 vCPUs (AMD EPYC), summing to 24 s.", "Its runs, timed or not, include those on the perfect crystal, and the semilocal search for the defect's structures."]}}